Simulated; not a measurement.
{"formula": "Ba2Pd4SnBi3", "space_group": "P-4m2", "property": "Mössbauer parameters", "of": {"nucleus": "119Sn"}, "method": {"name": "r²SCAN+rVV10", "program": "dft", "known_error": "In our tests its isomer shifts missed 27 measured ones by 0.12 mm/s on average, and its splittings were typically a quarter off, and too large for tin(II)."}, "notes": ["The parameters are for atoms at rest. Velocities are for the γ ray of 23.87 keV. The splitting has the sign of eQVzz, for the excited level's tabulated quadrupole moment Q of −132 mb (Stone, IAEA, INDC(NDS)-0833, 2021).", "The isomer shift is against CaSnO₃ or SnO₂, from the density at the nucleus by a straight line that is fitted to the measured shifts of 27 sites. How well it ranks similar crystals hasn't been tested.", "Spin–orbit coupling is left out, which can move the gradients at and beside Sn and Bi. In our tests it moved some heavy elements' by next to nothing, and Bi's in Bi₂Se₃ by over half."], "structure": {"cell": {"a": 4.832, "c": 10.932}, "sites": [["Ba", "2g", 0, 0.5, 0.2438], ["Pd", "1a", 0, 0, 0], ["Pd", "1b", 0.5, 0.5, 0], ["Pd", "2g", 0, 0.5, 0.6223], ["Sn", "1c", 0.5, 0.5, 0.5], ["Bi", "1d", 0, 0, 0.5], ["Bi", "2g", 0, 0.5, 0.8759]], "relaxed_in": "r²SCAN+rVV10", "starting_structure": "a calculated one from the Alexandria database"}, "values": {"sites": {"Sn": {"isomer_shift_mm_per_s": 2.11, "quadrupole_splitting_mm_per_s": 1.2, "Vzz_1e21_V_per_m2": -14.5, "asymmetry": 0, "Vzz_axis": "along c"}}}, "ground_state": {"method": "r²SCAN+rVV10", "program": "dft", "energy_above_hull_meV_per_atom": 29, "magnetic_order": "none"}, "notes_on_the_results": {"notes": ["By Löwdin's projections, Sn's valence shell holds 1.48 s and 2.66 p electrons, of which the p orbital along the axis of Vzz holds 1.04 electrons, and the two across it 0.81 each on average. These counts move charge from anions to cations, so they compare only between sites with like neighbours, and to about 0.03 electron. In our tests such counts followed large changes of a gradient, but not always those of about 10%. In a few test crystals an s electron was worth about +3.6 mm/s of shift, and a p electron −0.4."]}, "run_times": {"this_property": ["r²SCAN+rVV10 single point with electric field gradients, 2 runs (10 atoms): 22 s (726 k-points) and 36 s (1,568 k-points) on 16 vCPUs (AMD EPYC).", "r²SCAN+rVV10 single point (10 atoms, 384 k-points): 63 s on 4 vCPUs (AMD EPYC).", "Together these used 20 vCPU-minutes."]}}